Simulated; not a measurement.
{"formula": "FeVF6", "space_group": "R-3", "property": "phonon spectrum", "method": {"name": "harmonic phonons by finite displacements in r²SCAN+U", "program": "The DFT code for the forces and phonopy 4.13 for the interpolation, with our own scripts for the force constants and sums", "known_error": "In our tests of r²SCAN on magnetic insulators, mostly with a U, the highest optical frequency at Γ, without any longitudinal shift, was typically 1% from the measured one and at worst 35% (17 crystals), and the entropy, which lacks the spins' part, up to 22% too low (4)."}, "notes": ["The force constants are from frozen waves at 8 distinct wavevectors, on a superlattice that is at least 10 Å across.", "In its magnetic state the force constants repeat in a cell 2 times the primitive one, in which modes are counted.", "The LO–TO splitting is from Born charges and ε∞ found by perturbation theory with PBEsol+U, on the crystal as relaxed in PBEsol+U, with a U of 3.5 eV on Fe and 2.4 eV on V, so the longitudinal modes and the highest frequency are less sure than the rest.", "The modes are counted in a larger cell than the crystal's primitive one, and each wave holds several of the crystal's own. So Γ, the zone's boundary and a wave that doubles the cell are here the larger cell's, and no frequency counts as the crystal's value at one of those.", "The sums over the modes are given whether or not the crystal survives to each temperature, and leave out anharmonicity, thermal expansion and the spins' part.", "The forces are those of its calculated ferrimagnetic order at 0 K.", "An instability between the calculated wavevectors could be missed, as could a weak one to a uniform strain.", "The Debye temperature is that of a Debye spectrum with the same mean frequency, and can lie far from the usual one, which rests on the sound waves.", "The dispersion's lines are in the reciprocal axes of the conventional cell, and run from Γ up to the wave that doubles the cell in which modes are counted, so each point also has the modes that are folded onto it. A point with * is interpolated, which is least sure for the lowest branches, and can make a real mode imaginary. At ζ = 0 the longitudinal modes have their shift for that direction. The moments make some equivalent directions unlike. Each line is only one of those, and its indices don't say which.", "Wavevectors q are in the reciprocal axes of the conventional cell.", "The remaining notes are on the crystal's structure and ground state.", "In our tests on five chlorides and bromides, the gap in r²SCAN with a U was up to 1.5 eV too narrow. We have tested no fluoride, whose gap may be several eV too narrow.", "r²SCAN+U can choose the wrong magnetic order, or give one to a crystal that really has none.", "With a U, an order of the d orbitals can distort a crystal far more than it really does."], "caution": "Some of these results are doubtful; see the notes after them.", "structure": {"cell": {"a": 5.074, "c": 13.466}, "sites": [["Fe", "3a", 0, 0, 0], ["V", "3b", 0, 0, 0.5], ["F", "18f", 0.0014, 0.3843, 0.25]], "relaxed_in": "r²SCAN+U (U = 2.5 eV on Fe and 1 eV on V)", "starting_structure": "a calculated one from the Open Quantum Materials Database"}, "values": {"has_imaginary_modes": false, "highest_frequency_cm-1": 631, "dispersion_in_the_larger_cell_cm-1": {"(ζ, 0, 0)": {"ζ = 0": [0, 0, 0, 73, 85, 128, 128, 129, 136, 165, 170, 171, 173, 177, 189, 196, 210, 218, 221, 222, 236, 237, 240, 250, 253, 265, 276, 301, 301, 305, 371, 380, 380, 398, 400, 410, 412, 421, 452, 495, 497, 506, 507, 511, 546, 577, 601, 622], "ζ = 3/4*": [76, 79, 109, 115, 120, 124, 132, 139, 144, 152, 164, 173, 177, 183, 185, 196, 206, 210, 221, 232, 237, 241, 246, 256, 270, 282, 309, 313, 324, 327, 329, 347, 359, 366, 413, 417, 418, 420, 426, 427, 483, 484, 504, 505, 602, 602, 613, 615], "ζ = 3/2": [73, 73, 85, 85, 129, 129, 136, 136, 170, 170, 171, 171, 177, 177, 189, 189, 196, 196, 210, 210, 236, 236, 240, 240, 250, 250, 253, 253, 305, 305, 371, 371, 412, 412, 421, 422, 452, 452, 497, 497, 507, 507, 511, 511, 546, 546, 577, 577]}, "(ζ, ζ, 0)": {"ζ = 0": [0, 0, 0, 73, 85, 128, 128, 129, 136, 165, 170, 171, 173, 177, 189, 196, 210, 218, 221, 222, 236, 237, 240, 250, 253, 265, 276, 301, 301, 305, 371, 380, 380, 398, 400, 410, 412, 421, 452, 495, 497, 506, 507, 511, 546, 577, 601, 622], "ζ = 1/6*": [52, 89, 93, 101, 116, 123, 133, 135, 143, 152, 163, 167, 170, 179, 181, 204, 204, 212, 224, 234, 237, 241, 243, 265, 268, 278, 292, 301, 303, 325, 350, 356, 360, 396, 401, 409, 412, 419, 434, 451, 487, 487, 503, 505, 589, 602, 606, 621], "ζ = 1/4": [78, 78, 114, 114, 123, 123, 138, 138, 143, 143, 164, 164, 177, 177, 182, 182, 207, 207, 232, 232, 247, 247, 257, 257, 271, 271, 313, 313, 324, 324, 329, 329, 367, 367, 417, 417, 418, 418, 428, 428, 483, 483, 503, 503, 602, 602, 615, 615]}, "(0, 0, ζ)": {"ζ = 0": [0, 0, 0, 73, 85, 128, 128, 129, 136, 165, 165, 170, 171, 177, 189, 196, 210, 219, 221, 236, 237, 237, 240, 250, 253, 263, 276, 301, 301, 305, 371, 380, 380, 398, 398, 403, 412, 421, 452, 497, 505, 506, 507, 511, 546, 577, 601, 619], "ζ = 3/4*": [68, 72, 92, 96, 108, 130, 131, 132, 147, 151, 164, 171, 174, 175, 182, 203, 215, 218, 221, 237, 237, 240, 247, 264, 264, 272, 300, 302, 304, 308, 361, 367, 378, 390, 392, 401, 406, 410, 425, 447, 495, 495, 497, 499, 591, 604, 608, 627], "ζ = 3/2": [103, 112, 112, 118, 120, 121, 121, 136, 144, 156, 156, 177, 181, 196, 206, 206, 217, 217, 222, 228, 232, 235, 240, 258, 303, 315, 316, 316, 316, 339, 339, 341, 343, 360, 361, 375, 416, 420, 420, 422, 482, 484, 485, 488, 614, 618, 625, 631]}}, "density_of_states": {"bin_width_cm-1": 40, "percent_of_modes": [0, 2, 7, 11, 11, 13, 8, 7, 4, 6, 10, 2, 8, 0, 3, 5]}, "mean_frequency_cm-1": 297, "mean_frequency_by_element_cm-1": {"Fe": 272, "V": 324, "F": 297}, "debye_temperature_of_the_mean_frequency_K": 569, "widest_gap_cm-1": 35, "branch_groups": [{"branches": 44, "range_cm-1": [0, 511], "kinetic_energy_percent": {"F": 74, "Fe": 13, "V": 13}}, {"branches": 4, "range_cm-1": [546, 631], "kinetic_energy_percent": {"F": 86}}], "zero_point_energy_meV_per_atom": 55.2, "vibrational_free_energy_meV_per_atom": {"50 K": 55, "100 K": 53, "200 K": 43, "298 K": 24, "600 K": -71, "1000 K": -255}, "vibrational_entropy_J_per_K_mol_atoms": {"50 K": 1.2, "100 K": 5.3, "200 K": 14.5, "298 K": 22.1, "600 K": 37.7, "1000 K": 50.1}, "isochoric_heat_capacity_J_per_K_mol_atoms": {"50 K": 3.1, "100 K": 9.3, "200 K": 17.1, "298 K": 20.6, "600 K": 23.7, "1000 K": 24.5}, "isochoric_specific_heat_at_298_K_J_per_g_K": 0.747, "mean_on_site_force_constant_N_per_m": {"Fe": 304, "V": 389, "F": 125}, "rms_displacement_along_one_axis_at_298_K_Å": {"Fe": 0.078, "V": 0.075, "F": 0.109}, "rms_displacement_along_one_axis_at_0_K_Å": {"Fe": 0.04, "V": 0.039, "F": 0.064}, "rms_displacement_by_axis_at_298_K_Å": {"Fe": {"c": 0.076, "perpendicular to c": 0.08}, "V": {"c": 0.073, "perpendicular to c": 0.076}, "F": {"c": 0.111, "perpendicular to c": 0.108}}}, "ground_state": {"method": "r²SCAN+U", "program": "dft", "energy_above_hull_meV_per_atom": 1, "magnetic_order": "ferrimagnetic"}, "notes_on_the_results": {"notes": ["At Γ the optical modes are at 73, 85, 128, 128, 129, 136, 165, 165, 170, 171, 177, 189, 196, 210, 218, 221, 222, 236, 237, 237, 240, 250, 253, 276, 301, 301, 305, 371, 380, 380, 398, 398, 400, 412, 421, 452, 495, 497, 505, 506, 507, 511, 546, 577 and 601 cm⁻¹. That is without the field of a longitudinal wave, with which the highest is 622 cm⁻¹.", "On the zone's boundary, where a wave doubles the cell, the lowest mode at each point is 51 cm⁻¹ at q = (0, 1/4, 1/2), 73 cm⁻¹ at q = (0, 1/2, 1), 77 cm⁻¹ at q = (1/4, 0, 1), 78 cm⁻¹ at q = (1/4, 1/4, 0), 100 cm⁻¹ at q = (1/4, 1/4, 3/2), 103 cm⁻¹ at q = (1/2, 0, 1/2) and 103 cm⁻¹ at q = (0, 0, 3/2). The softest has 48% of its kinetic energy on F, 28% on Fe and 25% on V.", "Its d or f orbitals are ordered, and how its modes split depends on which of their states the search found.", "The remaining notes are on the crystal's structure and ground state.", "The crystal's relaxation began in space group Fm-3m with 8 atoms in the primitive cell, and didn't keep that symmetry."]}, "run_times": {"this_property": ["r²SCAN+U single point, 217 runs (spin-polarised): from 39 s (32 atoms, 72 k-points) to 9.3 min (64 atoms, 36 k-points) on 16 vCPUs, summing to 9.3 h.", "PBEsol+U single point, 4 runs (32 atoms, spin-polarised): from 10 s (30 k-points) to 45 s (96 k-points) on 16 vCPUs, summing to 1.7 min.", "PBEsol+U single point (8 atoms, 432 k-points, spin-polarised): 14 s on 4 vCPUs (AMD EPYC).", "PBEsol+U search for the lowest filling of the orbitals (32 atoms, 9 k-points, spin-polarised, light settings): 2.6 min on 4 vCPUs (AMD EPYC).", "PBEsol+U relaxation (32 atoms, 48 k-points, spin-polarised, 7 steps): 38 s on 16 vCPUs (AMD EPYC).", "PBEsol+U single point with band energies (8 atoms, 432 k-points, bands at 249 k-points, spin-polarised): 10 s on 16 vCPUs (AMD EPYC).", "PBEsol+U single point with band energies (8 atoms, 432 k-points, bands at 67 k-points, spin-polarised): 15 s on 4 vCPUs (AMD EPYC).", "PBEsol+U DFPT permittivity and Born charges with their ground state (8 atoms, 6×6×6 k-mesh, further k-points of its own for the field's response, spin-polarised): 41 s on 16 vCPUs (AMD EPYC).", "phonopy, phonon spectrum and thermal properties from given force constants (16 atoms): 7 s on 4 vCPUs (AMD EPYC).", "phonopy, phonon density of states from given force constants (16 atoms): 3 s on 4 vCPUs (AMD EPYC).", "phonopy, phonon dispersion from given force constants (16 atoms): 4 s on 4 vCPUs (AMD EPYC).", "Together these used 151 vCPU-hours."]}}